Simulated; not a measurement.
{"material": "amorphous Cu₅₀Mo₅₀", "nominal_atomic_percent": {"Cu": 50.0, "Mo": 50.0}, "how_its_cells_were_made": "The learned potential PET-MAD-S 1.6 cooled 6 melts of about 100 atoms (starting temperature 1700 to 1900 K) at 14 to 45 K/ps, with its pressure corrected to DFT's, to 45% of their starting temperature, and then to 300 K in a few ps. VASP, in r²SCAN at one k-point, without spin, then relaxed each glass's atoms and volume at 0 K. So fast a quench leaves more disorder than a real glass has, and the composition may really crystallise or unmix.", "caution": "Some of these results are doubtful; see the notes after them.", "cell": "Number 2 of 6. One cell's values scatter about the glass's.", "atoms_in_the_cell": {"Cu": 50, "Mo": 50}, "structure": {"method": "A learned potential's quench, relaxed in r²SCAN by VASP.", "cubic_cell_side_angstrom": 11.174, "positions_angstrom": {"Cu": [[5.44, 1.66, 9.35], [2.82, 7.38, 10.94], [4.8, 7.46, 1.22], [10.54, 3.85, 9.85], [11.08, 10.58, 0.33], [8.42, 3.43, 8.72], [3.13, 0.98, 8.48], [8.07, 1.28, 9.91], [5.17, 10.6, 8.87], [3.72, 0.09, 10.76], [5.13, 2.36, 4.72], [7.6, 2.56, 4.67], [4.25, 1.0, 2.18], [2.21, 9.61, 0.43], [3.27, 3.87, 4.14], [4.67, 0.07, 4.38], [0.52, 3.99, 3.03], [8.58, 2.03, 6.75], [10.17, 8.25, 8.17], [8.41, 5.22, 10.36], [7.13, 0.47, 7.87], [10.4, 6.63, 10.18], [6.38, 6.78, 10.71], [8.06, 9.44, 7.67], [1.25, 3.26, 5.29], [1.36, 2.68, 9.05], [9.42, 8.89, 11.13], [1.0, 1.4, 6.96], [4.85, 8.96, 10.58], [10.66, 3.48, 7.1], [10.53, 1.5, 10.7], [0.91, 3.0, 0.49], [3.14, 2.58, 6.56], [7.36, 10.04, 9.91], [10.73, 4.96, 0.94], [1.77, 0.72, 1.01], [2.57, 10.61, 3.12], [0.49, 9.0, 9.94], [10.23, 1.57, 8.41], [2.71, 1.49, 4.44], [2.32, 2.56, 2.36], [1.18, 0.19, 9.56], [6.9, 0.45, 5.45], [4.92, 1.04, 6.87], [9.99, 5.52, 8.16], [10.62, 4.79, 5.0], [9.75, 10.55, 9.27], [6.99, 8.9, 0.78], [8.22, 7.59, 9.49], [4.41, 9.78, 1.69]], "Mo": [[4.76, 3.49, 2.03], [0.12, 9.72, 2.61], [4.34, 4.92, 6.3], [0.42, 0.15, 4.72], [8.52, 6.39, 4.26], [5.89, 8.17, 8.26], [4.2, 8.62, 4.26], [2.28, 5.23, 1.6], [8.72, 2.97, 0.65], [6.41, 3.49, 10.71], [6.58, 7.53, 3.02], [5.9, 6.83, 5.92], [1.76, 4.9, 7.37], [6.97, 2.08, 2.31], [8.3, 7.02, 6.9], [6.19, 3.26, 7.19], [4.41, 5.18, 0.03], [10.06, 8.8, 5.19], [10.59, 1.64, 2.21], [2.82, 10.66, 6.13], [3.07, 7.67, 6.66], [2.42, 7.96, 2.45], [9.71, 10.93, 6.44], [8.27, 4.63, 6.2], [6.8, 5.12, 1.63], [8.69, 0.07, 1.11], [10.15, 2.23, 4.59], [8.95, 0.01, 3.79], [0.15, 6.78, 6.28], [7.34, 9.0, 5.12], [8.78, 6.66, 1.28], [8.92, 8.75, 2.62], [6.19, 0.52, 0.52], [4.35, 6.08, 3.32], [2.07, 6.13, 4.64], [9.0, 4.22, 2.89], [6.57, 10.41, 2.96], [1.38, 7.07, 8.67], [0.83, 9.86, 7.38], [6.46, 5.34, 8.41], [6.17, 4.66, 4.24], [3.47, 2.69, 11.04], [3.99, 6.38, 8.8], [1.74, 5.02, 10.25], [1.48, 8.8, 4.77], [5.23, 9.7, 6.44], [3.9, 3.71, 8.75], [2.96, 9.25, 8.74], [0.45, 7.52, 0.96], [11.03, 6.72, 3.23]]}}, "density": {"method": "The volume that VASP's r²SCAN gave after the learned potential's quench.", "known_error": "Against 31 measured amorphous metals it was 3% high on average, and its root-mean-square error in a change was 9%.", "g_per_cm3": 9.49}, "resistivity": {"method": "Calculated by the Kubo–Greenwood formula, in r²SCAN without spin, by our plane-wave PAW DFT code, at 500 eV on a shifted 3×3×3 mesh. The formula's delta function is broadened to a half-width of 0.1 eV at 1/e of its height. The conductivity is averaged over the axes. The structure is VASP's relaxed one, with no thermal motion, so the temperature enters only by the Fermi function. Spin–orbit coupling, localisation beyond the cell, and a real sample's impurities, voids and surfaces are left out.", "known_error": "It narrowly missed our bar on 93 measured amorphous metals with under 40% of Mn, Fe and Co. It was about 10% low on average, and the root-mean-square error of the logarithm was 26% (32% among films), against 53% for one constant. By a split made afterwards, the 71 that are based on transition metals give 21% against 28%, with 83% of clearly different pairs in the right order, where our bar is 85%. All ten that measure over 300 µΩ cm came out at 0.4 to 0.7 of that. Only one of the 93 held nitrogen, and none was a boride or phosphide of an early transition metal.", "at_300_k_microohm_cm": 127.0, "at_other_broadenings_microohm_cm": {"0.05 eV": 139.0, "0.2 eV": 121.0, "0.4 eV": 119.0}, "notes_on_the_results": {"cautions": ["Among the checked alloys that were calculated at 100 to 200 µΩ cm, one constant did as well as this method (22%), so a small difference from another such alloy may not be real."]}}, "density_of_states": {"method": "Our sums over the same levels, in r²SCAN without spin, by our plane-wave PAW DFT code, each broadened by exp(−x²/s²) with s = 0.15 eV, and counting both spins.", "known_error": "It wasn't checked against measurements. A measured Sommerfeld coefficient is larger than the bare one, by the electrons' coupling to vibrations and spins.", "at_the_fermi_level_per_ev_and_atom": 0.62}, "notes_on_the_results": {"caution": ["Some or all of this alloy's cells have partly unmixed, into domains about as wide as a cell. So the values can depend on the cell's size, and needn't be a uniform glass's."]}, "run_times": ["r²SCAN ground state and Kubo–Greenwood sums in our DFT code (100 atoms): 307 s on 16 vCPUs (AMD EPYC)."]}